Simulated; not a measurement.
{"formula": "CeMoO4Cl", "space_group": "Pc", "property": "the gap and the moments in a hybrid functional", "method": {"name": "a repeat of a hybrid functional, starting from the crystal as relaxed in r²SCAN+U (U = 1 eV on Ce and 2.7 eV on Mo)", "program": "VASP 6.6.1", "settings": {"hybrid": "HSE06"}, "the_first_calculation_was_run_in": "HSE06", "as_run": ["HSE06 couldn't be repeated in VASP. The electrons did not reach self-consistency."], "the_first_calculation_in_general": "Bands and any moments are made self-consistent in the hybrid from the ground state's magnetic order, with atoms held and without spin–orbit coupling. The less a crystal screens, the more exact exchange it needs. In our tests against 125 nonmagnetic solids' measured gaps, HSE06 was mostly nearer where PBE0 gave under 5 eV, which averaged 0.5 too wide. PBE0 was nearer above. Beyond 6.5 eV both fell short. Our DFT code gives the levels and the moments, and our own scripts find the band edges among them."}, "structure": {"cell": {"a": 9.585, "b": 5.846, "c": 7.906, "beta": 90.02}, "sites": [["Ce", "2a", 0, 0.053, 0], ["Ce", "2a", 0.419, 0.4463, 0.2489], ["Mo", "2a", 0.5666, 0.0019, 0.0325], ["Mo", "2a", 0.8526, 0.494, 0.7816], ["O", "2a", 0.4745, 0.2686, 0.5256], ["O", "2a", 0.4811, 0.2619, 0.9672], ["O", "2a", 0.5534, 0.0662, 0.2518], ["O", "2a", 0.6733, 0.5079, 0.2438], ["O", "2a", 0.7459, 0.016, 0.4973], ["O", "2a", 0.8649, 0.4318, 0.0013], ["O", "2a", 0.9391, 0.2311, 0.2757], ["O", "2a", 0.9441, 0.2388, 0.7177], ["Cl", "2a", 0.1876, 0.4852, 0.9961], ["Cl", "2a", 0.2316, 0.0113, 0.2487]], "relaxed_in": "r²SCAN+U (U = 1 eV on Ce and 2.7 eV on Mo)", "starting_structure": "a measured one from the Crystallography Open Database"}, "values": {}, "notes_on_the_results": {"notes": ["HSE06 couldn't be repeated in VASP. The electrons did not reach self-consistency."]}, "run_times": {"this_calculation": ["VASP, HSE06 single point with band energies and its r²SCAN start, with its SCF unconverged, 2 runs (28 atoms, 2 k-points, bands at 2 k-points, spin-polarised, light settings): 51 to 61 min each on 16 vCPUs (AMD EPYC)."]}}